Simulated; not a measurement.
{"formula": "Sr2Ag4AuZn3", "space_group": "P-4m2", "property": "Bader charges", "method": {"name": "r²SCAN, with Bader's analysis of the density", "program": "our DFT code", "known_error": "In our tests on over 100 crystals, our DFT code's and VASP's mean charges of an element differed by 0.01 e in the median, and by about 0.3 e at most, in perchlorates, where our DFT code's match a calculation with all the electrons."}, "notes": ["Sites are numbered by element in the order of the structure's list, and are given only where an element's atoms differ by 0.05 e or more.", "A Bader charge is not an oxidation state: in a salt it's usually smaller, and in an alloy it also counts how the atoms share the space.", "Our own script averages the atoms' charges, and gives any maximum of the density on a bond between two like atoms of a non-metal or metalloid to those atoms.", "Electrons between the atoms, as in an electride, count as an atom's unless the density has a maximum there.", "The values leave out spin–orbit coupling."], "structure": {"cell": {"a": 4.608, "c": 10.414}, "sites": [["Sr", "2g", 0, 0.5, 0.2537], ["Ag", "1a", 0, 0, 0], ["Ag", "1b", 0.5, 0.5, 0], ["Ag", "2g", 0, 0.5, 0.6396], ["Au", "1c", 0.5, 0.5, 0.5], ["Zn", "1d", 0, 0, 0.5], ["Zn", "2g", 0, 0.5, 0.8834]], "relaxed_in": "r²SCAN", "starting_structure": "a calculated one from the Alexandria database"}, "values": {"mean_charges_e": {"Sr": 1.44, "Ag": -0.53, "Au": -0.75, "Zn": 0.0}, "charges_of_unlike_sites_e": {"Zn1": 0.04, "Zn2": -0.02}, "mean_basin_volumes_Å3": {"Sr": 20.0, "Ag": 24.5, "Au": 26.7, "Zn": 18.7}}, "ground_state": {"method": "r²SCAN", "program": "our DFT code", "energy_above_hull_meV_per_atom": 83, "magnetic_order": "none"}, "run_times": {"this_property": ["Our DFT code, r²SCAN single point with Bader charges (10 atoms, 384 k-points): 63 s on 4 vCPUs (Intel Xeon)."]}}